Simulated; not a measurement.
{"formula": "ScMgAu4", "space_group": "C2/m", "property": "electric field gradients and quadrupole couplings", "method": {"name": "r²SCAN", "program": "dft", "known_error": "These runs use's own PAW data, which differ from the ground state's."}, "notes": ["The gradients are for atoms at rest. Vzz is the tensor's principal value of largest size. A coupling is the size of eQVzz/h, for the isotope's tabulated quadrupole moment Q (Stone, IAEA, INDC(NDS)-0833, 2021). A site's number counts its element's sites in the structure's order.", "Spin–orbit coupling is left out, which can move the gradients at and beside Au. In our tests it moved some heavy elements' by next to nothing, and Bi's in Bi₂Se₃ by over half."], "caution": "Some of these results are doubtful; see the notes after them.", "structure": {"cell": {"a": 9.413, "b": 3.551, "c": 6.937, "beta": 111.18}, "sites": [["Sc", "2a", 0, 0, 0], ["Mg", "2c", 0, 0, 0.5], ["Au", "4i", 0.3367, 0, 0.1709], ["Au", "4i", 0.3389, 0, 0.6673]], "relaxed_in": "r²SCAN", "starting_structure": "a calculated one from the Alexandria database"}, "values": {"sites": {"Sc": {"Vzz_1e21_V_per_m2": -0.92, "asymmetry": 0.71, "isotope": "45Sc", "quadrupole_coupling_size_MHz": 4.89, "highest_NQR_line_MHz": 0.992}, "Mg": {"Vzz_1e21_V_per_m2": -0.31, "asymmetry": 0.22, "isotope": "25Mg", "quadrupole_coupling_size_MHz": 1.47, "highest_NQR_line_MHz": 0.437}, "Au1": {"Vzz_1e21_V_per_m2": -13.6, "asymmetry": 0.28, "Vzz_axis": "along its bonds to Au and Sc", "isotope": "197Au", "quadrupole_coupling_size_MHz": 179, "highest_NQR_line_MHz": 90.9}, "Au2": {"Vzz_1e21_V_per_m2": -13.5, "asymmetry": 0.11, "Vzz_axis": "along its bonds to Au and Mg", "isotope": "197Au", "quadrupole_coupling_size_MHz": 179, "highest_NQR_line_MHz": 89.5}}}, "ground_state": {"method": "r²SCAN", "program": "dft", "energy_above_hull_meV_per_atom": 13, "magnetic_order": "none"}, "notes_on_the_results": {"notes": ["By Löwdin's projections in the DFT code, Au1's d orbitals hold 9.72 electrons, and dxy + dx²−y² − (dxz + dyz)/2 − dz² is +0.03, with z along the axis of Vzz; Au2's d orbitals hold 9.74 electrons, and dxy + dx²−y² − (dxz + dyz)/2 − dz² is 0.00, with z along the axis of Vzz. These counts move charge from anions to cations, so they compare only between sites with like neighbours, and to about 0.03 electron. A positive imbalance makes Vzz more positive, but uneven p orbitals, which aren't counted, often outweigh it.", "The gradient at Au1 and Au2 is less sure than the known error says. Those of linear gold(I) were 11 to 38% too small, and those of square-planar gold(III) up to 1.9 mm/s off, most of all where the measured one is near zero.", "At Sc and Mg, a coarser mesh of k-points may change the gradient by up to a quarter, or by 0.04 × 10²¹ V/m² where it is small."]}, "run_times": {"this_property": ["r²SCAN single point with electric field gradients (6 atoms, 3,840 k-points): 59 s on 16 vCPUs (Intel Xeon).", "r²SCAN single point with electric field gradients on a coarser k-mesh as a check (6 atoms, 1,728 k-points): 96 s on 4 vCPUs (Intel Xeon).", "r²SCAN single point (6 atoms, 945 k-points): 44 s on 4 vCPUs (AMD EPYC).", "Together these used 25 vCPU-minutes."]}}